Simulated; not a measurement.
{"formula": "KLiY2Se4", "space_group": "Cmcm", "property": "relaxed structure and formation energy", "method": {"name": "r²SCAN+rVV10", "program": "dft"}, "notes": ["A learned potential took the relaxation's first steps, and DFT finished it. No distortion of lower symmetry was looked for, except any that an order of spins or orbitals brings, so the crystal may be unstable against one.", "The hull is built from a list of measured and predicted phases of these elements, in the same method. Most of those were relaxed by a learned potential and then loosely by DFT, which in a few left the potential's cell as it was.", "In our tests the cohesive energies of 22 transition metals missed by 0.4 eV per atom on average, and a compound carries its elements' errors in proportion.", "A label such as Se1 counts that element's sites, in the structure's order.", "Our list of phases has no other structure of this formula, so none was compared.", "The gap in r²SCAN+rVV10 is typically 20 to 30% too narrow, by our tests."], "structure": {"cell": {"a": 4.156, "b": 13.786, "c": 14.434}, "sites": [["K", "4c", 0, 0.11, 0.25], ["Li", "4c", 0, 0.8356, 0.25], ["Y", "8f", 0, 0.3658, 0.0624], ["Se", "4a", 0, 0, 0], ["Se", "4c", 0, 0.4314, 0.25], ["Se", "8f", 0, 0.2662, 0.6099]], "relaxed_in": "r²SCAN+rVV10", "before_relaxation": {"source": "a calculated one from the Alexandria database", "space_group": "Cmcm", "cell": {"a": 4.192, "b": 13.992, "c": 14.589}, "sites": [["K", "4c", 0, 0.1093, 0.25], ["Li", "4c", 0, 0.8353, 0.25], ["Y", "8f", 0, 0.366, 0.0623], ["Se", "4a", 0, 0, 0], ["Se", "4c", 0, 0.4301, 0.25], ["Se", "8f", 0, 0.2648, 0.6088]]}}, "values": {"formation_energy_eV_per_atom": -1.986, "energy_above_hull_meV_per_atom": 26, "cohesive_energy_eV_per_atom": 4.74, "band_gap_eV": 1.85, "gap_is_direct": false, "least_direct_gap_eV": 2.01, "density_g_per_cm3": 4.34, "volume_Å3_per_atom": 25.84, "magnetic_order": "none", "dimensions_of_bonding": 3, "is_polar": false, "nearest_neighbours_Å": {"Li–Se": 2.46, "Y–Se": 2.84, "K–Se": 3.22}, "neighbours": {"K": "8 Se (2 at 3.22, 4 at 3.36 and 2 at 3.91 Å) and 3 Li (2 at 3.74 and 1 at 3.78 Å) [1 more Se at 4.43 Å]", "Li": "4 Se at 2.46 Å [LiSe₄ tetrahedron, angles 108 to 115°]", "Y": "6 Se at 2.84 to 2.92 Å [YSe₆ octahedron, angles 84 to 95°]", "Se1": "4 Y at 2.92 Å and 2 K at 3.91 Å", "Se2": "2 Li at 2.46 Å (115° apart), 2 Y at 2.86 Å and 2 K at 3.22 Å", "Se3": "1 Li at 2.46 Å, 3 Y (1 at 2.84 and 2 at 2.85 Å) and 2 K at 3.36 Å"}, "shortest_distances_of_other_pairs_Å": {"Li–Y": 3.44}, "lowest_mixture_of_other_formulas": [{"formula": "KYSe2", "space_group": "R-3m", "share_of_atoms": 0.5, "formation_energy_eV_per_atom": -2.06, "structure_is_by_analogy": true}, {"formula": "LiYSe2", "space_group": "R-3m", "share_of_atoms": 0.5, "formation_energy_eV_per_atom": -1.964, "structure_is_from": "the Materials Project"}], "energy_above_that_mixture_meV_per_atom": 26}, "notes_on_the_results": {"notes": ["Through its 4 Se, Li shares edges with 4 Y, and corners with 2 Li (Li–Se–Li 115°) and 2 Y. Through its 6 Se, Y shares edges with 2 Li and 5 Y, and corners with 1 Li and 3 Y (Y–Se–Y 143 to 180°). That count leaves out K.", "The formation energy is relative to bcc K, bcc Li, hcp Y (ferromagnetic in r²SCAN+rVV10, unlike the real metal; the moments lower that metal by about 40 meV per Y atom) and trigonal Se.", "No moments survive from a start with parallel spins.", "The band gap is indirect, from Γ to the zone-boundary point k = (0, 1, 0). The least direct gap lies at a point near k = (0, 1, 0.33). Here k is in the reciprocal axes of the conventional cell."], "on_the_method": {"known_error": "On compounds with a large volume per atom in our tests, it missed measured formation enthalpies by 0.06 eV per atom and volumes by 1.7% on average. Its competing phases and elements may have used any of our builds. Put on one zero, their energies agreed within 0.13 meV per atom in nine of ten, but about one magnetic run in fifty ended in another state."}}, "run_times": {"relaxation_and_ground_state": ["The learned potential PET-MAD, first guess at the structure, which DFT may not use (16 atoms): 16 s on 4 vCPUs (AMD EPYC).", "r²SCAN+rVV10 single point (16 atoms, 24 k-points, spin-polarised): 42 s on 4 vCPUs (Intel Xeon).", "r²SCAN+rVV10 single point (16 atoms, 96 k-points): 12 s on 16 vCPUs (Intel Xeon).", "r²SCAN+rVV10 relaxation (16 atoms, 24 k-points, 5 steps): 19 s on 16 vCPUs (Intel Xeon).", "r²SCAN+rVV10 single point with band energies, 2 runs (16 atoms, 24 k-points): 12 s (bands at 25 k-points) and 22 s (bands at 60 k-points) on 16 vCPUs (Intel Xeon).", "Together these used 21 vCPU-minutes."]}}